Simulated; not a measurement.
{"formula": "K3ScF6", "space_group": "P2_1/c", "property": "refractive index and optical absorption", "method": {"name": "r²SCAN by independent particles, moved to HSE06's gap, without excitons, local fields, phonons or spin–orbit coupling", "program": "our DFT code", "known_error": "In our tests on 54 crystals with direct gaps over 1.2 eV, it missed the refractive index measured below the gap by 3% on average, while Abbe numbers were about a quarter too high, and absorption near the edge was often only half the measured."}, "notes": ["The onsets rest on HSE06's gap, which is too narrow in such halides, and leave out excitons, which lower a real edge and so take back part of that error. In our tests on five, that gap lay from 1.5 eV under the measured edge of absorption to 0.3 above it.", "The remaining notes are on the crystal's structure and ground state.", "The gap of a halide in r²SCAN is typically 25 to 35% too narrow, by our tests."], "values": {"refractive_index_at_long_wavelengths": 1.42, "electronic_permittivity": 2.0, "refractive_index_at_589_nm": 1.42, "birefringence_at_long_wavelengths": 0.003, "birefringence_at_589_nm": 0.003, "abbe_number": 90, "onset_of_direct_absorption_at_1_per_μm_eV": 9.23, "onset_above_band_gap_eV": 0.23, "onset_of_direct_absorption_at_10_per_μm_eV": 9.49, "direct_absorption_at_589_nm_per_μm": 0, "efficiency_of_an_ideal_solar_cell_0.5_μm_thick_by_direct_absorption_percent": 0.0}, "structure": {"cell": {"a": 6.138, "b": 6.397, "c": 10.634, "beta": 124.73}, "sites": [["K", "2a", 0, 0, 0], ["K", "4e", 0.2294, 0.0533, 0.7464], ["Sc", "2d", 0.5, 0, 0.5], ["F", "4e", 0.1894, 0.1746, 0.4552], ["F", "4e", 0.2676, 0.7415, 0.4339], ["F", "4e", 0.3877, 0.0494, 0.2832]], "relaxed_in": "r²SCAN", "starting_structure": "a calculated one from the Open Quantum Materials Database"}, "ground_state": {"method": "r²SCAN", "program": "our DFT code", "energy_above_hull_meV_per_atom": 0, "magnetic_order": "none"}, "notes_on_the_results": {"notes": ["Every transition is moved up by 1.34 eV, which makes the least direct gap 9.09 eV, as in HSE06. The band gap in HSE06 is 9.00 eV, and without phonons nothing is absorbed between the two.", "The transition across r²SCAN's least direct gap, at Γ, is forbidden or nearly so: its Kane energy 2|p|²/m is under 0.01 eV. The first transition at that point whose mean Kane energy is 1 eV or more lies 0.13 eV higher.", "The polarisations' onsets lie close together: their spread, from where one reaches 1 per μm to where all do, is 0.03 eV.", "Up to 16 eV, the mean ε₂, smoothed by 0.1 eV, has peaks of 3.9 at 9.8 eV, 1.0 at 10.3 eV, 2.5 at 11.7 eV and 2.5 at 12.4 eV.", "The remaining notes are on the crystal's structure and ground state.", "An estimate puts this formula's other structure higher. It rests on a stored DFT result in ABINIT's r²SCAN, shifted by a fit to the scale of our DFT code's r²SCAN. Only the shift depends on a structure that a learned potential relaxed."]}, "run_times": {"this_property": ["Our DFT code, HSE06 single point with band energies (20 atoms, 18 k-points, bands at 8 k-points): 14 s on 16 vCPUs (AMD EPYC).", "Our DFT code, r²SCAN single point with independent-particle optics (20 atoms, 60 k-points, 175 bands, k·p interpolation between the k-points): 3.0 min on 4 vCPUs (Intel Xeon).", "Our DFT code, r²SCAN single point with independent-particle optics (20 atoms, 60 k-points, 1 k-point for the optics, 65 empty bands): 41 s on 4 vCPUs (Intel Xeon).", "Together these used 18 vCPU-minutes."]}}